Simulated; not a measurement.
{"material": "amorphous Si₈₁Mg₁₉ oxynitride with 69% N", "nominal_atomic_percent": {"Mg": 8.1, "N": 39.58, "O": 17.78, "Si": 34.53}, "how_its_cells_were_made": "The learned potential PET-MAD-S 1.6 cooled 6 melts of about 100 atoms (starting temperature 3500 to 4100 K) at 77 to 91 K/ps, with its pressure corrected to DFT's, to 45% of their starting temperature, and then to 300 K in a few ps. VASP, in r²SCAN+rVV10 without spin, then relaxed each glass's atoms and volume at 0 K. Springs kept the hot anions from pairing. So fast a quench leaves more disorder than a real glass has, and the composition may really crystallise or unmix.", "cells": 6, "density": {"method": "The volume that VASP's r²SCAN+rVV10 gave after the learned potential's quench.", "known_error": "It was 4% from the measured density (root mean square) in 45 oxide glasses and dense films.", "g_per_cm3": 2.93}, "thermal_conductivity": {"method": "Calculated by the harmonic theory of Allen and Feldman, in r²SCAN+rVV10 without spin, by our plane-wave PAW DFT code. That relaxed each cell's atoms again at its volume, to 0.003 eV/Å, and found its force constants by perturbation theory, at 500 eV and Γ. They were interpolated to 4×4×4 wavevectors, with the long-ranged forces of the Born charges. A mode's diffusivity sums its couplings to the others by the heat flux, and we gave that sum's delta function a Gaussian's standard deviation of 1.6 to 1.7 meV, which is four spacings of the lower half of the modes. The modes have Bose–Einstein statistics, and the structure is frozen at every temperature. Anharmonicity, the long free paths of sound waves, any electrons' heat and a film's interfaces are left out.", "known_error": "It usually reads low, and it failed its check on films. For about 55 bulk oxide glasses at room temperature, it gave a median 0.8 of the measured value, and 0.65 to 1.1 for eight in ten. About a quarter of those were measured as diffusivities, which we multiplied by our own heat capacities. For 19 oxide and nitride films the median was 0.8 too, but that range was 0.5 to 1.6, and it predicted the changes between one laboratory's films no better than assuming none. In–Zn and In–Ga–Zn oxides read 0.45 to 0.75, and no oxide of Hf or Zr could be checked. Other temperatures are nearly unchecked, and the cold values can be much lower still, as Si₃N₄'s was at 100 K.", "numerical_tests": "In tests on three to fourteen oxide cells each, other k-points, a higher cutoff or HSE06 moved the value at 300 K by under 2%. Twice the atoms moved Al₂O₃'s by 2%, and SiO₂'s by −1 ± 8%. VASP's force constants, with our own sum, agreed within 3% in two cells.", "cautions": ["Some of these results are doubtful; see the notes after them."], "at_300_k_w_per_m_k": 1.26, "its_standard_error_over_the_cells": 0.02, "by_cell_at_300_k_w_per_m_k": {"1": 1.28, "2": 1.25, "3": 1.21, "4": 1.34, "5": 1.22, "6": 1.25}, "thermal_diffusivity_at_300_k_mm2_per_s": 0.591, "by_temperature_w_per_m_k": {"100 K": 0.48, "150 K": 0.763, "200 K": 0.978, "250 K": 1.14, "300 K": 1.26, "400 K": 1.42, "500 K": 1.52, "600 K": 1.58}, "notes_on_the_results": {"cautions": ["In every cell, halving or doubling the Gaussian changes the value at 100 K by 10 to 17%."]}}, "minimum_thermal_conductivity": {"method": "Cahill and Pohl's formula, for comparison, with the speeds of sound from Voigt's averages of VASP's r²SCAN+rVV10 elastic constants. For those a learned potential proposed how the ions follow a strain.", "known_error": "For about 75 oxides and nitrides, the value at 300 K was a median 1.0 times the measured one, and 0.7 to 1.6 for eight in ten. Such cells' Young's moduli average about a fifth under the measured ones, so the speeds are probably a tenth low.", "longitudinal_and_transverse_speeds_km_per_s": [8.83, 5.16], "at_300_k_w_per_m_k": 1.5, "at_high_temperature_w_per_m_k": 2.1}, "thermodynamics": {"method": "Our harmonic sums over the same r²SCAN+rVV10 modes of our DFT code, at constant volume.", "known_error": "They weren't checked against measurements. They leave out anharmonicity, expansion, the glass transition and the configurational entropy.", "heat_capacity_j_per_g_k": {"100 K": 0.197, "150 K": 0.357, "200 K": 0.501, "250 K": 0.624, "300 K": 0.727, "400 K": 0.879, "500 K": 0.979, "600 K": 1.05}, "vibrational_entropy_at_300_k_j_per_k_and_mole_of_atoms": 11.6, "zero_point_energy_mev_per_atom": 104.0}, "vibrations": {"method": "Our sums over the same harmonic r²SCAN+rVV10 modes and Allen–Feldman diffusivities of our DFT code, with the cells pooled. A participation ratio is 1 where all atoms share a mode's energy equally.", "known_error": "They weren't checked against measurements. In four cells of various glasses, VASP's wavenumbers agreed within about 5 cm⁻¹ (root mean square). So small a cell describes the lowest band poorly, and overstates a localised mode's participation ratio.", "columns": ["per cent of the modes", "their mean diffusivity in mm²/s", "per cent of the conductivity at 300 K", "their mean participation ratio at Γ", "per cent of the infrared intensity at Γ, by the Born charges of every cell"], "by_wavenumber_per_cm": {"0 to 100": [1.5, 1.892, 8.1, 0.23, 0.2], "100 to 200": [9.2, 0.814, 20.8, 0.36, 1.3], "200 to 300": [12.9, 0.7, 23.2, 0.44, 2.0], "300 to 400": [13.7, 0.638, 20.1, 0.48, 3.7], "400 to 500": [12.2, 0.516, 12.7, 0.47, 7.8], "500 to 600": [8.9, 0.408, 6.1, 0.42, 6.7], "600 to 700": [8.0, 0.313, 3.5, 0.35, 7.1], "700 to 800": [7.6, 0.216, 1.8, 0.27, 13.1], "800 to 900": [8.4, 0.227, 1.6, 0.24, 21.9], "900 to 1000": [7.3, 0.247, 1.2, 0.2, 19.2], "1000 to 1100": [5.5, 0.255, 0.7, 0.15, 10.2], "1100 to 1200": [3.8, 0.195, 0.3, 0.09, 5.4], "1200 to 1300": [0.9, 0.103, 0.0, 0.04, 1.5]}}, "dielectric_response": {"method": "Perturbation theory in r²SCAN+rVV10 by our DFT code, on a shifted 2×2×2 mesh, with the ions' part from the harmonic modes at Γ. One soft mode can dominate that part in a cell, so these are medians over every cell.", "known_error": "These weren't themselves checked against measurements. In 356 oxide cells both constants were a median 2% above those of a method in VASP, whose static constant erred by about 25% against measured oxides. That one was 1.6 to 1.8 times too high for five of nine films with much La or Zr, and only 0.4 to 0.6 of the four highest measured constants, those of Nb₂O₅, SrTa₂O₆, LaLuO₃ and a bismuth borate.", "electronic_dielectric_constant": 3.58, "static_dielectric_constant": 8.55, "mean_born_charges_e": {"Mg": 2.1, "N": -2.33, "O": -1.98, "Si": 3.19}}, "run_times": ["r²SCAN+rVV10 relaxation, perturbation theory with a field and Allen–Feldman sums in our DFT code, 6 runs (96 to 101 atoms): 334 to 416 s each on 16 vCPUs (AMD EPYC)."]}